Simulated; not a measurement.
{"formula": "V12CrGa3", "space_group": "Pmmm", "property": "electric field gradients and quadrupole couplings", "method": {"name": "r²SCAN", "program": "dft", "known_error": "In our tests on 74 crystals, none a known magnet or with a U, 83 quadrupole couplings lay typically 10% from the measured ones, but small ones can be far off, and in four salts with nearly degenerate d orbitals Fe's Mössbauer splittings were mostly 1.6 to 3 times too large."}, "notes": ["The gradients are for atoms at rest. Vzz is the tensor's principal value of largest size. A coupling is the size of eQVzz/h, for the isotope's tabulated quadrupole moment Q (Stone, IAEA, INDC(NDS)-0833, 2021). A site's number counts its element's sites in the structure's order.", "The gradients are those of the magnetic state, whose order, uneven filling of the orbitals or slight distortion can give a site a gradient or an asymmetry that the structure's symmetry forbids. Where it makes a site's atoms differ, the largest is given. An NQR line leaves out the hyperfine field of that order, which would split it.", "The remaining notes are on the crystal's structure and ground state.", "r²SCAN puts the magnetic metals Cr, Fe and Co too low in energy beside many of their compounds, so one that has been made can seem unstable, most of all where that element is among its competing phases.", "r²SCAN can give a metal moments that are too large, or that the real one lacks, and can choose the wrong order."], "caution": "Some of these results are doubtful; see the notes after them.", "values": {"sites": {"V1": {"Vzz_1e21_V_per_m2": -3.23, "asymmetry": 0.78, "isotope": "51V", "quadrupole_coupling_size_MHz": 4.06, "highest_NQR_line_MHz": 0.814}, "V2": {"Vzz_1e21_V_per_m2": 3.2, "asymmetry": 0.26, "isotope": "51V", "quadrupole_coupling_size_MHz": 4.03, "highest_NQR_line_MHz": 0.857}, "V3": {"Vzz_1e21_V_per_m2": 4.63, "asymmetry": 0.94, "isotope": "51V", "quadrupole_coupling_size_MHz": 5.82, "highest_NQR_line_MHz": 1.13}, "V4": {"Vzz_1e21_V_per_m2": 2.65, "asymmetry": 0.02, "isotope": "51V", "quadrupole_coupling_size_MHz": 3.33, "highest_NQR_line_MHz": 0.713}, "V5": {"Vzz_1e21_V_per_m2": 3.19, "asymmetry": 0.68, "isotope": "51V", "quadrupole_coupling_size_MHz": 4.01, "highest_NQR_line_MHz": 0.818}, "Cr": {"Vzz_1e21_V_per_m2": -0.59, "asymmetry": 0.66, "isotope": "53Cr", "quadrupole_coupling_size_MHz": 2.13, "highest_NQR_line_MHz": 1.14}, "Ga1": {"Vzz_1e21_V_per_m2": 0.39, "asymmetry": 0.84, "Vzz_axis": "along c", "isotope": "69Ga", "quadrupole_coupling_size_MHz": 1.61, "highest_NQR_line_MHz": 0.897}, "Ga2": {"Vzz_1e21_V_per_m2": -0.27, "asymmetry": 0.07, "Vzz_axis": "along c", "isotope": "69Ga", "quadrupole_coupling_size_MHz": 1.12, "highest_NQR_line_MHz": 0.561}}}, "structure": {"cell": {"a": 4.748, "b": 4.757, "c": 9.464}, "sites": [["V", "2i", 0.257, 0, 0], ["V", "2j", 0.2524, 0, 0.5], ["V", "2r", 0, 0.5, 0.1218], ["V", "2r", 0, 0.5, 0.3761], ["V", "4v", 0.5, 0.256, 0.2457], ["Cr", "1f", 0.5, 0.5, 0], ["Ga", "1h", 0.5, 0.5, 0.5], ["Ga", "2q", 0, 0, 0.2498]], "relaxed_in": "r²SCAN", "starting_structure": "a calculated one from the Alexandria database"}, "ground_state": {"method": "r²SCAN", "program": "dft", "energy_above_hull_meV_per_atom": 30, "magnetic_order": "ferrimagnetic"}, "notes_on_the_results": {"notes": ["By Löwdin's projections, Ga1's p orbital along the axis of Vzz holds 0.98 electrons, and the two across it 0.98 each on average; Ga2's p orbital along the axis of Vzz holds 0.98 electrons, and the two across it 0.98 each on average. These counts move charge from anions to cations, so they compare only between sites with like neighbours, and to about 0.03 electron. In our tests an imbalance of under 0.2 electron followed the gradient poorly.", "At V1, V2, V3, V4, V5 and Cr, a coarser mesh of k-points may change the gradient by up to a quarter, or by 0.04 × 10²¹ V/m² where it is small.", "Where the asymmetry is near 1, Vzz's sign and axis say little."]}, "run_times": {"this_property": ["r²SCAN single point with electric field gradients, 2 runs (16 atoms, spin-polarised): 2.0 min (448 k-points) and 4.0 min (900 k-points) on 16 vCPUs (Intel Xeon).", "r²SCAN single point (16 atoms, 448 k-points, spin-polarised): 2.4 min on 16 vCPUs (Intel Xeon).", "Together these used 2.2 vCPU-hours."]}}